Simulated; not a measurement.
{"formula": "Hf2AuIn", "space_group": "P4/mmm", "property": "Mössbauer parameters", "of": {"nucleus": "197Au"}, "method": {"name": "r²SCAN", "program": "dft", "known_error": "Those of linear gold(I) were 11 to 38% too small, and those of square-planar gold(III) up to 1.9 mm/s off, most of all where the measured one is near zero."}, "notes": ["Spin–orbit coupling is left out, which can move the gradients at and beside Hf, Au and In. In our tests it moved some heavy elements' by next to nothing, and Bi's in Bi₂Se₃ by over half.", "The line was fitted to shifts from −1.47 to +2.45 mm/s, so one outside that range may be further off."], "values": {"sites": {"Au": {"isomer_shift_mm_per_s": null, "quadrupole_splitting_mm_per_s": -2.38, "Vzz_1e21_V_per_m2": -22.5, "asymmetry": 0, "Vzz_axis": "along c"}}}, "structure": {"cell": {"a": 3.101, "c": 8.393}, "sites": [["Hf", "2g", 0, 0, 0.2348], ["Au", "1c", 0.5, 0.5, 0], ["In", "1d", 0.5, 0.5, 0.5]], "relaxed_in": "r²SCAN", "starting_structure": "a calculated one from the Alexandria database"}, "ground_state": {"method": "r²SCAN", "program": "dft", "energy_above_hull_meV_per_atom": 69, "magnetic_order": "none"}, "notes_on_the_results": {"notes": ["The parameters are for atoms at rest. Velocities are for the γ ray of 77.3 keV. The splitting has the sign of eQVzz, for the ground level's tabulated quadrupole moment Q of +547 mb (Stone, IAEA, INDC(NDS)-0833, 2021).", "At Au the isomer shift comes out as +4.91 mm/s.", "By Löwdin's projections in the DFT code, Au's d orbitals hold 9.50 electrons, and dxy + dx²−y² − (dxz + dyz)/2 − dz² is +0.06, with z along the axis of Vzz. These counts move charge from anions to cations, so they compare only between sites with like neighbours, and to about 0.03 electron. A positive imbalance makes Vzz more positive, but uneven p orbitals, which aren't counted, often outweigh it.", "The isomer shift is against a source in Pt, from the density at the nucleus by a straight line that is fitted to the measured shifts of 12 sites. It misses those by nearly a fifth of their range, so the shift isn't given as a value."]}, "run_times": {"this_property": ["r²SCAN single point with electric field gradients (4 atoms, 12,168 k-points): 87 s on 4 vCPUs (Intel Xeon).", "r²SCAN single point with electric field gradients on a coarser k-mesh as a check (4 atoms, 4,732 k-points): 31 s on 4 vCPUs (Intel Xeon).", "r²SCAN single point (4 atoms, 2,560 k-points): 27 s on 4 vCPUs (AMD EPYC).", "Together these used 9.7 vCPU-minutes."]}}